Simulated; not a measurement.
{"formula": "BaSr3Pd", "space_group": "Cmc2_1", "property": "relaxed structure and formation energy", "method": {"name": "r²SCAN+rVV10", "program": "dft", "known_error": "On layered crystals in our tests, it missed measured formation enthalpies by 0.08 eV per atom and volumes by 1.9% on average. Its competing phases and elements may have used any of our builds. Put on one zero, their energies agreed within 0.13 meV per atom in nine of ten, but about one magnetic run in fifty ended in another state."}, "notes": ["A learned potential took the relaxation's first steps, and DFT finished it. No distortion of lower symmetry was looked for, except any that an order of spins or orbitals brings, so the crystal may be unstable against one.", "The hull is built from a list of measured and predicted phases of these elements, in the same method. Most of those were relaxed by a learned potential and then loosely by DFT, which in a few left the potential's cell as it was.", "In our tests the cohesive energies of 22 transition metals missed by 0.4 eV per atom on average, and a compound carries its elements' errors in proportion.", "The states at the Fermi level are averaged over about 0.1 eV.", "A label such as Sr1 counts that element's sites, in the structure's order."], "caution": "Some of these results are doubtful; see the notes after them.", "structure": {"cell": {"a": 8.618, "b": 15.171, "c": 7.2}, "sites": [["Ba", "4a", 0, 0.0843, 0], ["Sr", "4a", 0, 0.4156, 0.4681], ["Sr", "8b", 0.2473, 0.3287, 0.9849], ["Pd", "4a", 0, 0.2503, 0.2389]], "relaxed_in": "r²SCAN+rVV10", "before_relaxation": {"source": "a calculated one from the Open Quantum Materials Database", "space_group": "Cmc2_1", "cell": {"a": 8.611, "b": 15.149, "c": 7.162}, "sites": [["Ba", "4a", 0, 0.0822, 0], ["Sr", "4a", 0, 0.4175, 0.4714], ["Sr", "8b", 0.247, 0.3297, 0.9872], ["Pd", "4a", 0, 0.2509, 0.2425]]}}, "values": {"formation_energy_eV_per_atom": -0.27, "energy_above_hull_meV_per_atom": 5, "cohesive_energy_eV_per_atom": 2.77, "band_gap_eV": 0.0, "states_at_fermi_level_per_eV_per_atom": 0.66, "unenhanced_sommerfeld_coefficient_mJ_per_K2_per_mol_of_atoms": 1.57, "density_g_per_cm3": 3.57, "volume_Å3_per_atom": 47.07, "magnetic_order": "ferromagnetic", "kind_of_order_is_decided_in_this_method": false, "net_moment_μB_per_formula_unit": 0.3, "dimensions_of_bonding": 2, "is_polar": true, "nearest_neighbours_Å": {"Sr–Pd": 3.0, "Ba–Pd": 3.05}, "neighbours": {"Ba": "1 Pd at 3.05 Å", "Sr1": "1 Pd at 3.00 Å", "Sr2": "2 Pd at 3.05 Å (134° apart)", "Pd": "5 Sr (1 at 3.00 and 4 at 3.05 Å) and 1 Ba at 3.05 Å"}, "lowest_mixture_of_other_formulas": [{"formula": "Sr6Pd", "space_group": "Pnma", "share_of_atoms": 0.509, "formation_energy_eV_per_atom": -0.204, "structure_is_from": "Alexandria"}, {"formula": "Ba2SrPd", "space_group": "Immm", "share_of_atoms": 0.4, "formation_energy_eV_per_atom": -0.337, "structure_is_from": "Alexandria"}, {"formula": "Sr7Pd3", "space_group": "Pnma", "share_of_atoms": 0.091, "formation_energy_eV_per_atom": -0.401, "structure_is_by_analogy": true}], "energy_above_that_mixture_meV_per_atom": 5}, "notes_on_the_results": {"notes": ["The strongest bonds, judged by their lengths, form layers, and the shortest contact between those is Ba–Ba at 4.42 Å.", "The formation energy is relative to bcc Ba, fcc Sr (ferromagnetic in r²SCAN+rVV10, unlike the real metal; the moments lower that metal by about 8 meV per Sr atom) and fcc Pd (ferromagnetic in r²SCAN+rVV10, unlike the real metal; the moments lower that metal by about 10 meV per Pd atom).", "Another structure of this formula, one from OQMD in space group I4mm, lies 1 meV per atom above the crystal, which counts as a tie, and has nearly the same volume.", "The magnetic order is undecided, since no order with opposed spins was tried. DFT often gives a metal weak moments that the real one lacks, so this one's may not be real.", "The Ba–Ba contact of 4.42 Å isn't counted as a bond, but is at most 5% longer than the bonds in Ba metal, so the crystal's bonding may well be three-dimensional after all."]}, "run_times": {"relaxation_and_ground_state": ["The learned potential PET-MAD, first guess at the structure, which DFT may not use (10 atoms): 12 s on 4 vCPUs (AMD EPYC).", "r²SCAN+rVV10 single point, 2 runs (10 atoms): 16 s (80 k-points, light settings) and 57 s (24 k-points, spin-polarised) on 4 vCPUs (AMD EPYC).", "r²SCAN+rVV10 single point, 2 runs (10 atoms, 80 k-points, spin-polarised, light settings): 24 to 32 s each on 16 vCPUs (AMD EPYC).", "r²SCAN+rVV10 relaxation, 4 runs (10 atoms): from 16 s (192 k-points, 2 steps) to 91 s (192 k-points, spin-polarised, 2 steps) on 16 vCPUs (AMD EPYC), summing to 3.5 min.", "r²SCAN+rVV10 single point with band energies (10 atoms, 192 k-points, bands at 114 k-points, spin-polarised): 89 s on 16 vCPUs (AMD EPYC).", "Together these used 1.7 vCPU-hours."]}}